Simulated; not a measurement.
{"formula": "Ca2InSn", "space_group": "Fm-3m", "property": "Bader charges", "method": {"name": "r²SCAN, with Bader's analysis of the density", "program": "our DFT code", "known_error": "In our tests on over 100 crystals, our DFT code's and VASP's mean charges of an element differed by 0.01 e in the median, and by about 0.3 e at most, in perchlorates, where our DFT code's match a calculation with all the electrons."}, "notes": ["A Bader charge is not an oxidation state: in a salt it's usually smaller, and in an alloy it also counts how the atoms share the space.", "Our own script averages the atoms' charges, and gives any maximum of the density on a bond between two like atoms of a non-metal or metalloid to those atoms.", "Electrons between the atoms, as in an electride, count as an atom's unless the density has a maximum there.", "The values leave out spin–orbit coupling."], "values": {"mean_charges_e": {"Ca": 1.32, "In": -1.08, "Sn": -1.56}, "mean_basin_volumes_Å3": {"Ca": 15.4, "In": 38.8, "Sn": 43.9}}, "structure": {"cell": {"a": 7.684}, "sites": [["Ca", "8c", 0.25, 0.25, 0.25], ["In", "4a", 0, 0, 0], ["Sn", "4b", 0.5, 0.5, 0.5]], "relaxed_in": "r²SCAN", "starting_structure": "a calculated one from the Alexandria database"}, "ground_state": {"method": "r²SCAN", "program": "our DFT code", "energy_above_hull_meV_per_atom": 80, "magnetic_order": "none"}, "notes_on_the_results": {"notes": ["The remaining notes are on the crystal's structure and ground state.", "Another structure of this formula, one from Alexandria in space group P2_1/m, lies 62 meV per atom below the crystal."]}, "run_times": {"this_property": ["Our DFT code, r²SCAN single point with Bader charges (4 atoms, 12×12×12 k-mesh): 22 s on 4 vCPUs (Intel Xeon)."]}}